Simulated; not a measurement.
{"formula": "KCu3S2", "space_group": "C2/m", "property": "formation and cohesive energy", "units": {"formation energy": "eV per atom", "cohesive energy": "eV per atom"}, "notes": ["The measured volume is a single paper's, mostly at room temperature, and other papers' can differ from it by 1 or 2%.", "These energies are for 0 K, without zero-point motion, and without spin–orbit coupling unless their method names it.", "The starting structure is a measured one from the Crystallography Open Database, with 12 atoms in the primitive cell.", "A method without structure_from relaxed the crystal itself. Its time sums all of its runs on this crystal, with any search of magnetic orders. A method with structure_from starts from that ground state, whose runs its time leaves out, and so does one with relaxed_again_from, which then relaxes the crystal by its own method. Runs on elements and free atoms, which many crystals share, are mostly left out too. Machines differ, so like runs' times can differ severalfold. K-points are counted before symmetry."], "calculated": {"the local density approximation": [{"method": "LDA", "program": "our DFT code", "notes": ["Its PAW files were made for PBE, and in tests two programs' LDA formation energies typically differed by 0.01 eV per atom, and by 0.02 in oxides."], "values": {"formation energy": -0.53}, "volume_above_measured_percent": -10.1, "vCPU_hours": 0.14, "longest_run": "Our DFT code, LDA single point (12 atoms, 288 k-points): 24 s on 4 vCPUs (AMD EPYC)"}], "GGAs": [{"method": "BLYP", "program": "our DFT code", "caution": "Some of these results are doubtful; see the notes after them.", "values": {"formation energy": -0.52}, "volume_above_measured_percent": 13.1, "vCPU_hours": 0.19, "longest_run": "Our DFT code, BLYP single point (12 atoms, 192 k-points): 21 s on 4 vCPUs (Intel Xeon)", "notes_on_the_results": {"notes": ["Its relaxation moved far from the starting structure, so its bonding may differ from the real crystal's."]}}, {"method": "PBE", "program": "VASP 6.6.1", "values": {"formation energy": -0.471}, "volume_above_measured_percent": 0.7}, {"method": "PBE", "program": "our DFT code", "values": {"formation energy": -0.469}, "volume_above_measured_percent": 0.6, "vCPU_hours": 0.17, "longest_run": "Our DFT code, PBE single point (12 atoms, 192 k-points): 18 s on 4 vCPUs (Intel Xeon)"}, {"method": "PBEsol", "program": "our DFT code", "values": {"formation energy": -0.495}, "volume_above_measured_percent": -5.7, "vCPU_hours": 0.12, "longest_run": "Our DFT code, PBEsol single point (12 atoms, 288 k-points): 19 s on 4 vCPUs (AMD EPYC)"}, {"method": "PBEsol", "program": "VASP 6.6.1", "values": {"formation energy": -0.498}, "volume_above_measured_percent": -5.8}, {"method": "revPBE", "program": "our DFT code", "values": {"formation energy": -0.429}, "volume_above_measured_percent": 5.1, "vCPU_hours": 0.14, "longest_run": "Our DFT code, revPBE single point (12 atoms, 192 k-points): 25 s on 4 vCPUs (AMD EPYC)"}, {"method": "RPBE", "program": "our DFT code", "values": {"formation energy": -0.425}, "volume_above_measured_percent": 6.6, "vCPU_hours": 0.19, "longest_run": "Our DFT code, RPBE single point (12 atoms, 200 k-points): 19 s on 4 vCPUs (Intel Xeon)"}], "GGAs with dispersion forces": [{"method": "BEEF-vdW", "program": "VASP 6.6.1", "values": {"formation energy": -0.483}, "volume_above_measured_percent": 3.7}, {"method": "optB86b-vdW", "program": "VASP 6.6.1", "values": {"formation energy": -0.522}, "volume_above_measured_percent": -3.5}, {"method": "optB88-vdW", "program": "VASP 6.6.1", "values": {"formation energy": -0.548}, "volume_above_measured_percent": -0.9}, {"method": "PBE+D3", "program": "our DFT code", "values": {"formation energy": -0.475}, "volume_above_measured_percent": -6.1, "vCPU_hours": 0.17, "longest_run": "Our DFT code, PBE+D3 single point (12 atoms, 288 k-points): 25 s on 4 vCPUs (AMD EPYC)"}, {"method": "rev-vdW-DF2", "program": "VASP 6.6.1", "values": {"formation energy": -0.519}, "volume_above_measured_percent": -2.7}, {"method": "revPBE+D3", "program": "our DFT code", "values": {"formation energy": -0.447}, "volume_above_measured_percent": -8.2, "vCPU_hours": 0.17, "longest_run": "Our DFT code, revPBE+D3 single point (12 atoms, 288 k-points): 28 s on 4 vCPUs (AMD EPYC)"}, {"method": "rVV10", "program": "VASP 6.6.1", "values": {"formation energy": -0.495}, "volume_above_measured_percent": 0.3}, {"method": "vdW-DF-cx", "program": "VASP 6.6.1", "values": {"formation energy": -0.511}, "volume_above_measured_percent": -4.8}, {"method": "vdW-DF2", "program": "VASP 6.6.1", "caution": "Some of these results are doubtful; see the notes after them.", "values": {"formation energy": -0.575}, "volume_above_measured_percent": 14.5, "notes_on_the_results": {"notes": ["Its relaxation moved far from the starting structure, so its bonding may differ from the real crystal's."]}}, {"method": "vdW-DF3-opt2", "program": "VASP 6.6.1", "values": {"formation energy": -0.524}, "volume_above_measured_percent": -3.5}], "meta-GGAs": [{"method": "LAK", "program": "VASP 6.6.1", "values": {"formation energy": -0.614}, "volume_above_measured_percent": 2.4}, {"method": "MS2", "program": "VASP 6.6.1", "values": {"formation energy": -0.449}, "volume_above_measured_percent": -4.0}, {"method": "revTPSS", "program": "VASP 6.6.1", "notes": ["In our tests this functional took one or more elements, which it isn't run on, to energies that seem too low by over 0.1 eV per atom. A compound could do the same."], "values": {"formation energy": -0.427}, "volume_above_measured_percent": -4.3}, {"method": "r²SCAN", "program": "our DFT code", "values": {"formation energy": -0.574, "cohesive energy": 3.65}, "volume_above_measured_percent": -2.5, "vCPU_hours": 0.16, "longest_run": "Our DFT code, r²SCAN single point (12 atoms, 200 k-points): 28 s on 4 vCPUs (AMD EPYC)"}, {"method": "r²SCAN", "program": "VASP 6.6.1", "values": {"formation energy": -0.58, "cohesive energy": 3.64}, "volume_above_measured_percent": -2.7}, {"method": "r²SCAN", "program": "ABINIT 10.8.3", "values": {"formation energy": -0.575}, "volume_above_measured_percent": -2.1}, {"method": "r²SCAN+D3", "program": "our DFT code", "values": {"formation energy": -0.569}, "volume_above_measured_percent": -5.6, "vCPU_hours": 0.23, "longest_run": "Our DFT code, r²SCAN+D3 single point (12 atoms, 200 k-points): 22 s on 4 vCPUs (AMD EPYC)"}, {"method": "r²SCAN+D4", "program": "our DFT code", "values": {"formation energy": -0.557}, "volume_above_measured_percent": -4.3, "vCPU_hours": 0.29, "longest_run": "Our DFT code, r²SCAN+D4 single point (12 atoms, 288 k-points): 22 s on 16 vCPUs (Intel Xeon)"}, {"method": "r²SCAN+rVV10", "program": "our DFT code", "values": {"formation energy": -0.575, "cohesive energy": 3.82}, "volume_above_measured_percent": -4.7, "vCPU_hours": 0.22, "longest_run": "Our DFT code, r²SCAN+rVV10 single point (12 atoms, 48 k-points, spin-polarised): 14 s on 4 vCPUs (AMD EPYC)"}, {"method": "r²SCAN-L", "program": "VASP 6.6.1", "notes": ["In our tests this functional took one or more elements, which it isn't run on, to energies that seem too low by over 0.1 eV per atom. A compound could do the same."], "values": {"formation energy": -0.548}, "volume_above_measured_percent": -1.9}, {"method": "SCAN", "program": "VASP 6.6.1", "values": {"formation energy": -0.572}, "volume_above_measured_percent": -3.9}], "hybrid functionals": [{"method": "B3LYP", "program": "our DFT code", "caution": "Some of these results are doubtful; see the notes after them.", "values": {"formation energy": -0.643}, "volume_above_measured_percent": 13.7, "vCPU_hours": 2.8, "longest_run": "Our DFT code, B3LYP single point (12 atoms, 48 k-points, spin-polarised): 2.5 min on 16 vCPUs (AMD EPYC)", "notes_on_the_results": {"notes": ["Its relaxation moved far from the starting structure, so its bonding may differ from the real crystal's."]}}, {"method": "HSE06", "program": "our DFT code", "values": {"formation energy": -0.607}, "volume_above_measured_percent": 0.8, "vCPU_hours": 1.8, "longest_run": "Our DFT code, HSE06 single point (12 atoms, 48 k-points, spin-polarised): 2.1 min on 16 vCPUs (AMD EPYC)"}, {"method": "HSE06+D3", "program": "our DFT code", "values": {"formation energy": -0.612}, "volume_above_measured_percent": -7.6, "vCPU_hours": 2.0, "longest_run": "Our DFT code, HSE06+D3 single point (12 atoms, 48 k-points, spin-polarised): 2.4 min on 16 vCPUs (AMD EPYC)"}, {"method": "HSEsol", "program": "our DFT code", "values": {"formation energy": -0.624}, "volume_above_measured_percent": -3.9, "vCPU_hours": 4.4, "longest_run": "Our DFT code, HSEsol relaxation (12 atoms, 48 k-points, 6 steps): 4.7 min on 16 vCPUs (AMD EPYC)"}, {"method": "PBE0", "program": "our DFT code", "values": {"formation energy": -0.62}, "volume_above_measured_percent": 0.5, "vCPU_hours": 2.3, "longest_run": "Our DFT code, PBE0 single point (12 atoms, 48 k-points, spin-polarised): 2.6 min on 16 vCPUs (AMD EPYC)"}, {"method": "r²SCAN0", "program": "our DFT code", "values": {"formation energy": -0.702}, "volume_above_measured_percent": -1.0, "vCPU_hours": 2.6, "longest_run": "Our DFT code, r²SCAN0 single point (12 atoms, 48 k-points, spin-polarised): 3.2 min on 16 vCPUs (Intel Xeon)"}, {"method": "r²SCANh", "program": "our DFT code", "values": {"formation energy": -0.626}, "volume_above_measured_percent": -2.0, "vCPU_hours": 2.1, "longest_run": "Our DFT code, r²SCANh single point (12 atoms, 48 k-points, spin-polarised): 2.1 min on 16 vCPUs (AMD EPYC)"}]}, "without_a_value": [{"methods": ["AM05 in VASP"], "why": "It ran, and gave no value of this that we count. Its report says: Elemental S couldn't be calculated in AM05, so there is no formation energy."}, {"methods": ["OFR2 in VASP"], "why": "Our set-up doesn't run it."}]}